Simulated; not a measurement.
{"formula": "Ba2GaNpO6", "space_group": "Fm-3m", "property": "magnetic ground state among collinear orders", "method": {"name": "r²SCAN", "program": "dft", "known_error": "On compounds of Ce, Yb and the actinides in our tests, it told rightly whether a magnet has a net moment or is an antiferromagnet in 29 of 41, and gave moments to 30 of 43 that have no magnetic order."}, "notes": ["The moments are spins alone, and a site's is that within a sphere whose radius is about 0.4 of its atom's shortest bond.", "The values with spin–orbit coupling rest on a further run, with no atom moved and the spins started along c. All the others leave it out. A small change in an actinide's spin doesn't show that the coupling matters little.", "A partly filled 5f shell has several states in r²SCAN, and a calculation can end in one that is up to 0.1 eV per atom above the lowest, with another gap and another ranking of the magnetic orders.", "The moments on neptunium are the spins alone, without the orbital moment, which opposes the spin and is usually as large or larger. The real moments on neptunium, and their order, may be quite different, or they may vanish.", "r²SCAN puts the filled 5f levels of neptunium too high and the empty ones too low, so the real gap may be much wider than r²SCAN's, as it was by 1.5 to 2 eV in our tests of three dioxides."], "caution": "Some of these results are doubtful; see the notes after them.", "structure": {"cell": {"a": 8.308}, "sites": [["Ba", "8c", 0.25, 0.25, 0.25], ["Ga", "4a", 0, 0, 0], ["Np", "4b", 0.5, 0.5, 0.5], ["O", "24e", 0.2426, 0, 0]], "relaxed_in": "r²SCAN", "starting_structure": "a calculated one from the Alexandria database"}, "values": {"magnetic_order": "ferromagnetic", "kind_of_order_is_decided_in_this_method": false, "net_moment_μB_per_formula_unit": 2.0, "magnetisation_T": 0.16, "site_moments_μB": {"Np": 1.8, "O": -0.03}, "with_spin_orbit": {"sizes_of_spin_moments_μB": {"Np": 1.67}, "net_spin_moment_μB_per_formula_unit": 1.88}, "without_it_on_the_same_k_points": {"sizes_of_spin_moments_μB": {"Np": 1.8}, "net_spin_moment_μB_per_formula_unit": 2.0}, "list_of_orders_from_another_structure_or_filling": [{"order": "parallel spins", "energy_meV_per_magnetic_atom": 0}, {"order": "spins opposed in 2/3 of the Np–Np pairs at 5.86 Å and 2/3 at 5.89 Å", "energy_meV_per_magnetic_atom": 0.1}, {"order": "spins opposed in none of the Np–Np pairs at 5.86 Å and all at 5.89 Å", "energy_meV_per_magnetic_atom": 0.2}, {"order": "spins opposed in 2/3 of the Np–Np pairs at 5.86 Å and 1/3 at 5.89 Å", "energy_meV_per_magnetic_atom": 6.8}]}, "ground_state": {"method": "r²SCAN", "program": "dft", "energy_above_hull_meV_per_atom": 10}, "notes_on_the_results": {"notes": ["By their coarse meshes of k-points, the list's energies can be several meV off.", "The runs in the list of orders had another structure, spin state or filling of the orbitals than the ground state, so their energies don't measure the coupling of its spins.", "The magnetic order is undecided, since the lowest states are too close to rank with confidence. One of them has opposed spins and no net moment, and the values are for another.", "This is the lowest state found from 12 collinear starts. The list's distances and energies, per Np, are from rougher runs with fewer k-points, on one structure close to the final one. With the two compared states relaxed and with the full k-points, the best other state (spins opposed in 2/3 of the pairs at 5.86 Å and 1/3 at 5.89 Å) lies 0.2 meV per Np higher. In the rougher runs, an opposed order at +0.1 meV per Np has a gap in r²SCAN that is 0.30 eV wider than parallel spins'.", "Parallel spins gain 425 meV per Np on leaving the crystal's symmetry, under which the electrons share a degenerate level's orbitals equally. That comes from filling some of those orbitals rather than others, together with the distortion, and mostly from the filling if the atoms hardly move.", "Spin–orbit coupling, which the search of orders leaves out, splits an f shell's levels by itself, so the real crystal may gain nothing by distorting.", "A distortion to a lower symmetry strains the crystal by up to 0.4%, which is averaged out in the structure that is given."]}}